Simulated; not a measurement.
{"formula": "BaRh6Ge4", "space_group": "P-6m2", "property": "plasma frequency and Fermi velocity", "method": {"name": "r²SCAN", "program": "The DFT code and BoltzTraP2 26.3.1", "known_error": "In our tests on 28 metals, its plasma frequencies missed the measured ones by 13% in the median and were mostly too high, most of all in the magnets Fe and FeSn, at 1.7 and 2.6 times the measured."}, "notes": ["BoltzTraP2 interpolated the bands from 273 irreducible k-points. The sums over the Fermi surface are at 300 K, without spin–orbit coupling. The plasma frequency is Drude's, unscreened. All electrons are taken to have one mean free path λ, which isn't calculated. Correlations that make electrons heavier are left out."], "values": {"plasma_frequency_eV": 2.95, "rms_fermi_velocity_1e5_m_per_s": 3.82, "resistivity_times_mean_free_path_1e-16_ohm_m2": 23.3, "lowest_plasma_frequency_eV": 2.81, "highest_plasma_frequency_eV": 3.22, "resistivity_times_mean_free_path_along_best_axis_1e-16_ohm_m2": 20.2, "resistivity_times_mean_free_path_along_worst_axis_1e-16_ohm_m2": 25.3}, "structure": {"cell": {"a": 7.246, "c": 3.897}, "sites": [["Ba", "1a", 0, 0, 0], ["Rh", "3j", 0.5333, 0.4667, 0], ["Rh", "3k", 0.2039, 0.7961, 0.5], ["Ge", "1c", "1/3", "2/3", 0], ["Ge", "3k", 0.797, 0.203, 0.5]], "relaxed_in": "r²SCAN", "starting_structure": "a calculated one from the Alexandria database"}, "ground_state": {"method": "r²SCAN", "program": "dft", "energy_above_hull_meV_per_atom": 7, "magnetic_order": "none"}, "notes_on_the_results": {"notes": ["The plasma frequency is 2.81 eV in the ab plane and 3.22 along c, with a root mean square of 2.95. On their own k-mesh, these sums have 0.37 states per eV and atom at the Fermi level.", "The resistivity times λ is 25.3 × 10⁻¹⁶ Ω m² in the ab plane and 20.2 along c, with a harmonic mean of 23.3."]}, "run_times": {"this_property": ["r²SCAN single point with band energies (11 atoms, 360 k-points, bands at 56 k-points): 31 s on 4 vCPUs (AMD EPYC).", "r²SCAN single point with band energies, 4 runs (11 atoms, 360 k-points): from 16 s (bands at 108 k-points) to 29 s (bands at 320 k-points) on 16 vCPUs (AMD EPYC), summing to 96 s.", "BoltzTraP2, band interpolation and Boltzmann transport, 3 runs (11 atoms): from 3 s (6 bands, 56 irreducible k-points) to 3 s (7 bands, 273 irreducible k-points) on 4 vCPUs (AMD EPYC), summing to 9 s.", "Together these used 28 vCPU-minutes."]}}